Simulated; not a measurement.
{"formula": "Pr2MoB2O9", "space_group": "P-1", "property": "point defect", "of": {"defect": "Be on B's site", "site": ["B", "2i", 0.2386, 0.7483, 0.8443]}, "method": {"name": "HSE06 supercell at one k-point, with the atoms held where r²SCAN left them after a search in PBEsol, and corrected for its size", "program": "VASP 6.6.1, with our DFT code for the band gap and the permittivities, and pydefect 0.10.1 for the correction"}, "notes": ["Charges from +1 to −1 were calculated, in a supercell of 84 atoms whose images lie 10.0 Å apart. There, at one mean-value k-point, away from Γ, VASP relaxed twelve defect structures with PBEsol, and then, with r²SCAN, the best at each charge that the defect held. A relaxation stops, often at its first step in the second functional, once it is predicted to gain under 4 meV more in the first or 8 meV in the second, and that gain is counted. One that runs out of steps may have up to 50 meV left. The size correction (after Kumagai and Oba) uses a static permittivity of 9.6 to 11.4 by axis. Of two sites it is on the one that is lowest at a charge of −1, by 0.53 eV in PBEsol. Its other charges were started only there, and on another site its levels may differ.", "A real Pr ion may take a hole itself, and turn tetravalent, so a state or level that has holes on other atoms may not be real.", "This Be has no valence electron left to give once the defect's charge is −1, so at +1 the further holes are on the host's atoms. Only the nearest neighbours are listed, so longer bonds may be left out.", "In such a compound of Mo, HSE06's gap may be too wide as well as too narrow, and the levels' depths err with it.", "The remaining notes are on the crystal's structure and ground state.", "Pr is calculated as trivalent, with its 4f electrons held in the core, so their moment and levels are left out. Its PAW file is pslibrary's, regenerated with an added f projector that was set by agreement with VASP.", "Pr's filled 4f level can really lie above the anions' bands, and narrow the gap greatly.", "The gap in r²SCAN is usually too narrow, unless a real 4f level lies inside it."], "structure": {"cell": {"a": 5.311, "b": 7.036, "c": 10.633, "alpha": 74.89, "beta": 76.24, "gamma": 73.38}, "sites": [["Pr", "2i", 0.1304, 0.4204, 0.3145], ["Pr", "2i", 0.3449, 0.2948, 0.9519], ["Mo", "2i", 0.4666, 0.7905, 0.4193], ["B", "2i", 0.0425, 0.9114, 0.1369], ["B", "2i", 0.2386, 0.7483, 0.8443], ["O", "2i", 0.0248, 0.7182, 0.1448], ["O", "2i", 0.0471, 0.6444, 0.8599], ["O", "2i", 0.1904, 0.9569, 0.8151], ["O", "2i", 0.1925, 0.3165, 0.5567], ["O", "2i", 0.2663, 0.9754, 0.0765], ["O", "2i", 0.2677, 0.7093, 0.5697], ["O", "2i", 0.3595, 0.0552, 0.378], ["O", "2i", 0.4211, 0.6729, 0.2993], ["O", "2i", 0.4897, 0.6366, 0.8656]], "relaxed_in": "r²SCAN", "starting_structure": "a measured one from the Crystallography Open Database"}, "values": {"host_band_gap_eV": 4.73, "stable_charges": [1, -1], "transition_levels": [{"charges": "+1/-1", "above_valence_band_eV": 1.41, "below_conduction_band_eV": 3.33}]}, "ground_state": {"method": "r²SCAN", "program": "our DFT code", "energy_above_hull_meV_per_atom": 0, "magnetic_order_without_4f_moments": "none"}, "notes_on_the_results": {"notes": ["VASP then ran HSE06 on three of the defect's structures and on the perfect cell, with the atoms held. Those are the states that were stable in r²SCAN or might become so, and the hybrid hasn't tested any other charge. The valence-band top is the perfect cell's highest level, moved by r²SCAN's step from its k-point to the true top, and the gap of 4.7 eV is HSE06's by our DFT code. The 4f electrons of Pr are held in the core, so any band edge, level or trapping that they would bring is left out.", "As the Fermi level rises through the gap, the defect's charge goes from +1 to −1. (+1/−1) lies 1.41 eV above the valence-band top and 3.33 eV below the conduction-band bottom. It takes more than one electron at once (negative U), and there the charge 0 lies 0.42 eV higher.", "Counting from the valence-band top, the study from r²SCAN's energies, in the same gap, has (+1/0) at 1.26 eV; (0/−1) at 1.26 eV.", "At a charge of −1, it has 3 O at 1.54 Å, where B had 3 O at 1.38 Å. At a charge of +1, it has 4 O at 1.56 to 1.81 Å, where B had 3 O at 1.38 Å (of which 1 O is now 2.30 Å away), and lies 1.2 Å off the site, and one O atom has moved 0.9 Å off its site, and two O have formed a bond of 1.47 Å."], "on_the_method": {"known_error": "Only two deep acceptors' levels were checked, which were 0.06 and 0.13 eV deeper than measured."}}, "run_times": {"this_property": ["Our DFT code, r²SCAN single point (28 atoms, 24 k-points): 22 s on 4 vCPUs (AMD EPYC).", "Our DFT code, HSE06 single point with band energies (28 atoms, 18 k-points, bands at 5 k-points): 2.9 min on 16 vCPUs (AMD EPYC).", "Our DFT code, r²SCAN single point with band energies (28 atoms, 64 k-points, bands at 4 k-points): 13 s on 16 vCPUs (AMD EPYC).", "Our DFT code, r²SCAN DFPT Γ-point phonons, permittivity and Born charges with their ground state (28 atoms, 24 k-points): 31 min on 16 vCPUs (AMD EPYC).", "pydefect, finite-size charge corrections, 14 runs: 2 to 4 s each on 4 vCPUs, summing to 40 s.", "Its runs, timed or not, include those on the perfect crystal, and the semilocal search for the defect's structures."]}}